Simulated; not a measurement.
{"formula": "Sr3Al2MoO9", "space_group": "P-3m1", "property": "spin–orbit splittings at the band edges", "method": {"name": "r²SCAN with spin–orbit coupling", "program": "dft", "known_error": "In our tests on 11 semiconductors with no atom heavier than tellurium, r²SCAN's split-off energies were typically 5% under the measured ones (in Carrier and Wei, arXiv:cond-mat/0403409), while its gaps are usually too narrow, and its spin splittings have had only one test against measurement (Sakano et al., arXiv:1205.3005)."}, "notes": ["The bands, and so the gap, were made self-consistent with spin–orbit coupling, with no atom moved.", "The crystal has an inversion, which with time reversal keeps every level twofold, so no band's spins are split.", "The remaining notes are on the crystal's structure and ground state.", "The gap in r²SCAN is typically 20 to 30% too narrow, by our tests."], "values": {"r²SCAN_gap_without_the_coupling_eV": 1.68, "r²SCAN_gap_with_the_coupling_eV": 1.66, "valence_top_at": "A", "conduction_bottom_at": "Γ", "valence_spin_splitting_meV": 0, "valence_spin_splitting_coefficient_α_eV_Å": 0, "conduction_split_off_energy_eV": 0.12, "conduction_spin_splitting_meV": 0, "conduction_spin_splitting_coefficient_α_eV_Å": 0}, "structure": {"cell": {"a": 5.422, "c": 6.67}, "sites": [["Sr", "1a", 0, 0, 0], ["Sr", "2d", "1/3", "2/3", 0.3167], ["Al", "2d", "1/3", "2/3", 0.8526], ["Mo", "1b", 0, 0, 0.5], ["O", "3e", 0.5, 0, 0], ["O", "6i", 0.167, 0.833, 0.6651]], "relaxed_in": "r²SCAN", "starting_structure": "a calculated one from the Alexandria database"}, "ground_state": {"method": "r²SCAN", "program": "dft", "energy_above_hull_meV_per_atom": 2, "magnetic_order": "none"}, "notes_on_the_results": {"notes": ["Without the coupling, the valence edge at A has three levels within 112 meV. With it, the second pair of levels there lies 102 meV lower than the first, and the third 123 meV lower. The closest fit to one threefold level has a split-off energy of 29 meV. That doesn't count as a value, since unrelated levels can fit so small an energy by chance.", "Without the coupling, the conduction edge at Γ has three levels within 128 meV. With it, the second pair of levels there lies 112 meV higher than the first, and the third 203 meV higher. That fits one threefold level which the crystal field has split, with a split-off energy of 116 meV, though the levels' orbitals weren't examined."]}, "run_times": {"this_property": ["r²SCAN+SOC single point with band energies (15 atoms, 72 k-points, with a search for the band edges over many further k-points): 11 s on 16 vCPUs (AMD EPYC)."]}}